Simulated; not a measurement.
{"formula": "Pt2ScO6", "space_group": "P-31m", "property": "relaxed structure and formation energy", "method": {"name": "r²SCAN", "program": "our DFT code", "known_error": "On oxides and halides in our tests, it missed measured formation enthalpies by 0.07 eV per atom and volumes by 1% on average. Its competing phases and elements may have used any of our builds. Put on one zero, their energies agreed within 0.13 meV per atom in nine of ten, but about one magnetic run in fifty ended in another state."}, "notes": ["A learned potential took the relaxation's first steps, and DFT finished it. No distortion of lower symmetry was looked for, except any that an order of spins or orbitals brings, so the crystal may be unstable against one.", "The values with spin–orbit coupling rest on a further run, with no atom moved and the spins started along c. All the others leave it out. In our tests on six compounds, our DFT code and VASP differed by 0.01 eV per atom on average in the coupling's effect on the formation energy.", "The hull is built from a list of measured and predicted phases of these elements, in the same method. Most of those were relaxed by a learned potential and then loosely by DFT, which in a few left the potential's cell as it was.", "In our tests the cohesive energies of 22 transition metals missed by 0.4 eV per atom on average, and a compound carries its elements' errors in proportion.", "The states at the Fermi level are averaged over about 0.1 eV.", "The formation energy is relative to fcc Pt, hcp Sc (ferromagnetic in r²SCAN, unlike the real metal; the moments lower that metal by about 40 meV per Sc atom) and O₂ molecules.", "Our list of phases has no other structure of this formula, so none was compared.", "Without a U, r²SCAN can turn an insulating oxide or halide with moments into a metal.", "r²SCAN can give a metal moments that are too large, or that the real one lacks, and can choose the wrong order."], "caution": "Some of these results are doubtful; see the notes after them.", "values": {"formation_energy_eV_per_atom": -1.431, "energy_above_hull_meV_per_atom": 93, "cohesive_energy_eV_per_atom": 5.04, "band_gap_eV": 0.0, "states_at_fermi_level_per_eV_per_atom": 0.48, "unenhanced_sommerfeld_coefficient_mJ_per_K2_per_mol_of_atoms": 1.13, "density_g_per_cm3": 8.62, "volume_Å3_per_atom": 11.37, "magnetic_order": "ferromagnetic", "kind_of_order_is_decided_in_this_method": true, "net_moment_μB_per_formula_unit": 1.0, "formation_energy_with_spin_orbit_eV_per_atom": -1.459, "band_gap_with_spin_orbit_eV": 0.0, "states_at_fermi_level_with_spin_orbit_per_eV_per_atom": 0.63, "dimensions_of_bonding": 3, "is_polar": false, "nearest_neighbours_Å": {"Pt–O": 1.99, "Sc–O": 2.13}, "neighbours": {"Pt": "6 O at 1.99 Å [PtO₆ octahedron, angles 83 to 94°]", "Sc": "6 O at 2.13 Å [ScO₆ octahedron]", "O": "2 Pt at 1.99 Å and 1 Sc at 2.13 Å"}, "shortest_distances_of_other_pairs_Å": {"Pt–Pt": 2.97, "Pt–Sc": 3.72}, "lowest_mixture_of_other_formulas": [{"formula": "Pt2Sc2O7", "space_group": "Fd-3m", "share_of_atoms": 0.611, "formation_energy_eV_per_atom": -2.151, "structure_is_from": "the Materials Project"}, {"formula": "PtO2", "space_group": "Pnnm", "share_of_atoms": 0.333, "formation_energy_eV_per_atom": -0.625, "structure_is_from": "the Materials Project"}, {"formula": "O2", "space_group": "C2/m", "share_of_atoms": 0.056, "formation_energy_eV_per_atom": -0.028, "structure_is_from": "the Materials Project"}], "energy_above_that_mixture_meV_per_atom": 93}, "structure": {"cell": {"a": 5.151, "c": 4.454}, "sites": [["Pt", "2c", "1/3", "2/3", 0], ["Sc", "1b", 0, 0, 0.5], ["O", "6k", 0.3456, 0, 0.2375]], "relaxed_in": "r²SCAN", "before_relaxation": {"source": "a calculated one from the Alexandria database", "space_group": "P-31m", "cell": {"a": 5.215, "c": 4.503}, "sites": [["Pt", "2c", "1/3", "2/3", 0], ["Sc", "1b", 0, 0, 0.5], ["O", "6k", 0.3453, 0, 0.2385]]}}, "notes_on_the_results": {"notes": ["Through its 6 O, Pt shares edges with 3 Pt, and corners with 6 Sc. Through its 6 O, Sc shares corners with 12 Pt.", "The Pt ions lie on a symmetry axis and, by a rough count from the net moment, may have their d level partly filled. Uniform strains that split it led to no clearly lower state, but no run started from a Jahn–Teller distortion that alternates from ion to ion. So r²SCAN could have missed a gap that needs such a distortion, or an order of the orbitals or charges.", "Spin–orbit coupling's change in the states at the Fermi level is so large that it may come from a sharp peak in the density of states, and is then unreliable."]}, "run_times": {"relaxation_and_ground_state": ["The learned potential PET-MAD, first guess at the structure, which DFT may not use (9 atoms): 15 s on 4 vCPUs (AMD EPYC).", "Our DFT code, r²SCAN single point, 14 runs: from 6 s (9 atoms, 150 k-points, spin-polarised, light settings) to 25 s (18 atoms, 144 k-points, spin-polarised, light settings) on 4 vCPUs (AMD EPYC), summing to 2.8 min.", "Our DFT code, r²SCAN single point, 6 runs (spin-polarised): from 7 s (9 atoms, 1,100 k-points) to 59 s (36 atoms, 96 k-points, light settings) on 16 vCPUs (AMD EPYC), summing to 2.0 min.", "Our DFT code, r²SCAN relaxation, 5 runs (9 atoms, spin-polarised): from 8 s (441 k-points, 6 steps) to 19 s (840 k-points, 2 steps) on 16 vCPUs (AMD EPYC), summing to 77 s.", "Our DFT code, r²SCAN single point with band energies, 3 runs (9 atoms, 1,100 k-points, spin-polarised): from 7 s (bands at 49 k-points) to 13 s (bands at 284 k-points) on 16 vCPUs (AMD EPYC), summing to 30 s.", "Our DFT code, r²SCAN single point with density of states (9 atoms, 252 k-points, 2,016-point k-mesh for the density of states, spin-polarised): 7 s on 16 vCPUs (AMD EPYC).", "Our DFT code, r²SCAN+SOC single point with density of states (9 atoms, 252 k-points, 2,016-point k-mesh for the density of states): 23 s on 16 vCPUs (Intel Xeon).", "Together these used 80 vCPU-minutes."]}}